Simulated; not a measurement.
{"formula": "NaHSeO4", "space_group": "P2_1/c", "property": "quasiparticle band gap", "method": {"name": "G₀W₀ from r²SCAN, without phonons or spin–orbit coupling, but for the values that name the coupling", "program": "dft", "known_error": "In our tests on 11 crystals to which it gave over 7 eV, G₀W₀ from r²SCAN missed the measured band gap by 0.45 eV on average and by up to 0.9, and was too wide in all five oxides and too narrow in three of four fluorides."}, "notes": ["For the gap with spin–orbit coupling, each band edge is moved as the coupling moves it in r²SCAN.", "Excitons absorb light below this gap: by some tens of meV in a covalent semiconductor, by up to several tenths of an eV in an oxide, and by 1 to 4 eV where molecular ions or separate groups, such as NO₂⁻ or VO₄³⁻, hold them.", "The DFT code gives the quasiparticle levels, and our own scripts extrapolate them in plane waves and k-points and interpolate them onto a denser mesh of k-points.", "Coordinates of k are in the reciprocal axes of the conventional cell."], "caution": "Some of these results are doubtful; see the notes after them.", "structure": {"cell": {"a": 5.283, "b": 7.899, "c": 9.34, "beta": 111.83}, "sites": [["Na", "4e", -0.0028, 0.0019, 0.2954], ["H", "4e", 0.3731, 0.0366, 0.1317], ["Se", "4e", 0.4151, 0.7252, 0.5619], ["O", "4e", 0.2294, 0.6086, 0.0484], ["O", "4e", 0.2683, 0.2456, 0.8232], ["O", "4e", 0.2714, 0.5677, 0.6393], ["O", "4e", 0.3808, 0.6552, 0.3907]], "relaxed_in": "r²SCAN", "starting_structure": "a measured one from the Crystallography Open Database"}, "values": {"band_gap_eV": 7.72, "gap_type": "indirect, but nearly direct", "valence_top_at": "zone-boundary point k = (0.5, 0, 0)", "conduction_bottom_at": "Γ", "least_direct_gap_eV": 7.74, "least_direct_gap_at": "Γ", "numerical_error_eV": 0.07, "quasiparticle_weight_at_valence_top": 0.79, "quasiparticle_weight_at_conduction_bottom": 0.85, "gap_between_the_same_states_in_r²SCAN_eV": 4.53, "gap_between_the_same_states_with_bare_exchange_eV": 14.9, "band_gap_with_spin_orbit_eV": 7.72, "least_direct_gap_with_spin_orbit_eV": 7.75}, "ground_state": {"method": "r²SCAN", "program": "dft", "energy_above_hull_meV_per_atom": 0, "band_gap_eV": 4.53, "magnetic_order": "none"}, "notes_on_the_results": {"notes": ["Other k-points, in another valley or along a flat band, lie so near an edge in energy that whether the gap is direct is too close to tell. Taken at face value, the valence band is about as high at a point near k = (0.25, 0, 0) as at the zone-boundary point k = (0.5, 0, 0).", "On 16 k-points, with the screening and the empty bands cut off at 100 eV, G₀W₀'s gap is an unconverged 7.47 eV. Extrapolating the mesh, from 8 and 16 points, changes that by 0.00 eV. Extrapolating the basis, by runs with harder PAW files and cutoffs of up to 260 eV on a coarser mesh, and by a remainder that is fitted to higher cutoffs in small cells, changes it by +0.26 eV. The numerical error is about ±0.07 eV, mostly from the basis.", "Leaving out phonons usually makes so wide a gap wider than the real one, but G₀W₀ itself can fall short here, and the two errors then partly cancel: against measured gaps with the phonons' narrowing removed, G₀W₀ from r²SCAN was 0.3 eV too narrow in MgO and 0.9 in LiF.", "Spin–orbit coupling changes r²SCAN's gap by under 0.02 eV."]}, "run_times": {"this_property": ["G₀W₀@r²SCAN quasiparticle energies with their ground state, 3 runs (28 atoms): from 25 s (8 k-points, 922 bands, 100 eV screening cutoff) to 2.2 min (2 k-points, 3,544 bands, 260 eV screening cutoff) on 16 vCPUs (Intel Xeon), summing to 3.7 min.", "G₀W₀@r²SCAN quasiparticle energies with their ground state, 3 runs (28 atoms, 2 k-points): from 27 s (922 bands, 100 eV screening cutoff) to 89 s (1,841 bands, 165 eV screening cutoff) on 4 vCPUs (Intel Xeon), summing to 2.6 min.", "r²SCAN single point with band energies (28 atoms, 24 k-points, bands at 4 k-points): 12 s on 4 vCPUs (Intel Xeon).", "r²SCAN+SOC single point with band energies (28 atoms, 24 k-points, with a search for the band edges over many further k-points): 30 s on 16 vCPUs (Intel Xeon).", "Together these used 78 vCPU-minutes."]}}